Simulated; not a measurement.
{"formula": "Ni8Ir", "space_group": "I4/mmm", "property": "Mössbauer parameters", "of": {"nucleus": "193Ir"}, "method": {"name": "r²SCAN", "program": "dft", "known_error": "These runs use the DFT code's usual PAW data, as the ground state did."}, "notes": ["The hyperfine field rests on the calculated magnetic order, leaves out its orbital and dipolar parts, which can be as large, and isn't given as a value. It has hardly been tested at this nucleus, and may be several times off.", "Spin–orbit coupling is left out, which can move the gradients at and beside Ir. In our tests it moved some heavy elements' by next to nothing, and Bi's in Bi₂Se₃ by over half.", "The gradients are those of the magnetic state, whose order, uneven filling of the orbitals or slight distortion can give a site a gradient or an asymmetry that the structure's symmetry forbids.", "The remaining notes are on the crystal's structure and ground state.", "The magnetic orders were compared without spin–orbit coupling, which is strong on Ir, and can change which is lowest.", "r²SCAN can give a metal moments that are too large, or that the real one lacks, and can choose the wrong order."], "values": {"sites": {"Ir": {"isomer_shift_mm_per_s": 1.05, "quadrupole_splitting_mm_per_s": -0.1, "Vzz_1e21_V_per_m2": -0.67, "asymmetry": 0, "Vzz_axis": "along c", "contact_hyperfine_field_T": null}}}, "structure": {"cell": {"a": 7.481, "c": 3.551}, "sites": [["Ni", "8h", 0.3318, 0.3318, 0], ["Ni", "8i", 0.3359, 0, 0], ["Ir", "2a", 0, 0, 0]], "relaxed_in": "r²SCAN", "starting_structure": "a calculated one from the Alexandria database"}, "ground_state": {"method": "r²SCAN", "program": "dft", "energy_above_hull_meV_per_atom": 10, "magnetic_order": "ferromagnetic"}, "notes_on_the_results": {"notes": ["The parameters are for atoms at rest. Velocities are for the γ ray of 73 keV. The splitting has the sign of eQVzz, for the ground level's tabulated quadrupole moment Q of +751 mb (Stone, IAEA, INDC(NDS)-0833, 2021).", "At Ir, a coarser mesh of k-points changes the quadrupole splitting by 0.01 mm/s.", "At Ir the calculation gives a contact hyperfine field of −48.5 T, counted as positive along the crystal's net spin moment.", "By Löwdin's projections in the DFT code, Ir's d orbitals hold 8.09 electrons, and dxy + dx²−y² − (dxz + dyz)/2 − dz² is −0.04, with z along the axis of Vzz. These counts move charge from anions to cations, so they compare only between sites with like neighbours, and to about 0.03 electron. A positive imbalance makes Vzz more positive, but uneven p orbitals, which aren't counted, often outweigh it.", "The isomer shift is against Ir metal, from the density at the nucleus by a straight line that is fitted to the measured shifts of 7 sites. So few sites make the known error itself unsure, and five of them are complex ions, which we calculated in salts of our own choice."]}, "run_times": {"this_property": ["r²SCAN single point with electric field gradients (9 atoms, 3,993 k-points, spin-polarised): 77 s on 16 vCPUs (Intel Xeon).", "r²SCAN single point with electric field gradients on a coarser k-mesh as a check (9 atoms, 2,187 k-points, spin-polarised): 2.7 min on 4 vCPUs (Intel Xeon).", "r²SCAN single point (9 atoms, 1,029 k-points, spin-polarised): 96 s on 4 vCPUs (AMD EPYC).", "Together these used 38 vCPU-minutes."]}}